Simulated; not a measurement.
{"formula": "Ti8RhBi2", "space_group": "C2/m", "property": "magnetic ground state among collinear orders", "method": {"name": "r²SCAN", "program": "dft", "known_error": "On metals with no moment on V to Ni or in an f shell in our tests, it told rightly whether a magnet has a net moment or is an antiferromagnet in 4 of 7, gave moments to 7 of 18 that have no magnetic order, and made weak magnets' moments several times too large. Its competing phases and elements may have used any of our builds. Put on one zero, their energies agreed within 0.13 meV per atom in nine of ten, but about one magnetic run in fifty ended in another state."}, "notes": ["The moments are spins alone, and a site's is that within a sphere whose radius is about 0.4 of its atom's shortest bond.", "A label such as Ti1 counts that element's sites, in the structure's order.", "The values with spin–orbit coupling rest on a further run, with no atom moved and the spins started along c. All the others leave it out.", "r²SCAN can give a metal moments that are too large, or that the real one lacks, and can choose the wrong order."], "caution": "Some of these results are doubtful; see the notes after them.", "values": {"magnetic_order": "antiferromagnetic", "kind_of_order_is_decided_in_this_method": false, "net_moment_μB_per_formula_unit": 0.0, "site_moments_μB": {"Ti1": [0.4, -0.4], "Ti2": [0.27, -0.27], "Ti3": [0.74, -0.74], "Ti4": [0.25, -0.25]}, "with_spin_orbit": {"sizes_of_spin_moments_μB": {"Ti": {"from": 0.25, "to": 0.76}}}, "without_it_on_the_same_k_points": {"sizes_of_spin_moments_μB": {"Ti": {"from": 0.25, "to": 0.75}}}, "list_of_orders": [{"order": "the ground state's order (spins opposed in none of the Ti1–Ti1 pairs at 2.55 Å, none of the Ti1–Ti2 pairs at 2.70 Å, all of the Ti1–Ti3 pairs at 2.83 Å, none of the Ti3–Ti4 pairs at 2.91 Å and all of the Ti2–Ti3 pairs at 2.94 Å)", "energy_meV_per_magnetic_atom": -2.5}, {"order": "parallel spins (0.3 to 0.8 μB on only 3/4 of the Ti)", "energy_meV_per_magnetic_atom": 0}, {"order": "spins opposed in all of the Ti1–Ti1 pairs at 2.55 Å, none of the Ti1–Ti2 pairs at 2.70 Å, all of the Ti1–Ti3 pairs at 2.83 Å, none of the Ti3–Ti4 pairs at 2.91 Å and all of the Ti2–Ti3 pairs at 2.94 Å", "energy_meV_per_magnetic_atom": 1.7}]}, "structure": {"cell": {"a": 15.376, "b": 4.776, "c": 5.41, "beta": 94.79}, "sites": [["Ti", "4i", 0.0829, 0, 0.5568], ["Ti", "4i", 0.1515, 0, 0.1146], ["Ti", "4i", 0.2672, 0, 0.6537], ["Ti", "4i", 0.4572, 0, 0.7283], ["Rh", "2a", 0, 0, 0], ["Bi", "4i", 0.3449, 0, 0.1913]], "relaxed_in": "r²SCAN", "starting_structure": "a calculated one from the Alexandria database"}, "ground_state": {"method": "r²SCAN", "program": "dft", "energy_above_hull_meV_per_atom": 92}, "notes_on_the_results": {"notes": ["By their coarse meshes of k-points, the list's energies can be several meV off.", "The magnetic order is undecided, since the lowest states are too close to rank with confidence. One of them has a net moment of 1.4 μB per formula unit, and the values are for another. Spins are parallel out to 2.57 Å, and opposed in all of the Ti1–Ti3 pairs at 2.84 Å and in none of the Ti3–Ti3 pairs at 2.93 Å. That leaves out the Ti atoms with smaller moments.", "This is the lowest state found from 25 collinear starts. The list's distances and energies, per magnetic atom, are from rougher runs with fewer k-points, on the structure relaxed from parallel spins. With the two compared states relaxed and with the full k-points, this state lies 3.3 meV per magnetic atom below parallel spins. The list leaves out further states, from +7.9 up. The atoms that count as magnetic here are half of the Ti."]}}